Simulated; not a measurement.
{"formula": "Ti4In3", "space_group": "P6_3/m", "property": "orbital make-up of the electronic states", "method": {"name": "r²SCAN, with Löwdin's projections of the states", "program": "our DFT code", "known_error": "In our tests on 61 crystals, our DFT code and VASP agreed within 0.05 eV on a centre and 1 point on a share nine times in ten, but another choice of orbitals often changes a share by 10 to 60% of itself, and typically moves a centre by 0.1 eV, or by 0.3 for an early metal's d and 0.7 for a metal's p."}, "notes": ["Our DFT code projects the states on free atoms' orbitals, made orthogonal by Löwdin's method, and our own script averages over energy, so counts and shares are approximate.", "A shell's centre is the mean energy of the middle 80% of its filled states, over all its element's atoms, and its marks are the means around their 10% and 90% points. Its count includes its share of the bonds, so a formally empty shell has one too.", "Energies are from the Fermi level, and states are counted down to −17 eV. A shell may have gaps between its marks, so its centre is a mean and needn't be a level. Weight in a distant band can pull a mark far out, and the centre too.", "Densities of states are of both spins, and are converged to about 5%, except beside narrow peaks and in dips. Those at the Fermi level are averaged over about 0.1 eV, so beside a steep edge they take in its tail.", "The rest of the states lies in shells that aren't named, such as most elements' outer s, or in no orbital, as between the atoms. Most metals' empty p shells aren't projected on, so their neighbours' counts and shares take in part of that weight.", "These states are calculated without spin–orbit coupling, which would split In 5p.", "The remaining notes are on the crystal's structure and ground state.", "r²SCAN can give a metal moments that are too large, or that the real one lacks, and can choose the wrong order."], "caution": "The crystal's structure or ground state is in some doubt; see the notes after the results.", "values": {"filled_shells": {"Ti 3d": {"electrons_per_atom": 2.9, "centre_eV": -1.12, "lower_mark_eV": -3.3, "upper_mark_eV": -0.3}, "In 5s": {"electrons_per_atom": 1.1, "centre_eV": -6.06, "lower_mark_eV": -8.5, "upper_mark_eV": -2.6}, "In 5p": {"electrons_per_atom": 2.4, "centre_eV": -2.93, "lower_mark_eV": -6.8, "upper_mark_eV": -0.7}}, "states_at_the_fermi_level_per_eV_per_atom": 0.45, "mean_states_per_eV_per_atom_in_ranges_from_the_fermi_level": {"−1.5 to 0 eV": 0.98, "−0.3 to 0 eV": 0.86, "0 to 0.3 eV": 0.39, "0 to 1.5 eV": 0.91}, "shares_at_the_fermi_level_percent": {"Ti 3d": 82, "In 5p": 12, "In 5s": 1, "the rest": 5}, "states_at_the_fermi_level_per_eV_per_atom_of_its_element": {"Ti 3d": 0.64, "In 5s": 0.01, "In 5p": 0.13}}, "structure": {"cell": {"a": 8.029, "c": 4.823}, "sites": [["Ti", "2c", "1/3", "2/3", 0.25], ["Ti", "6h", 0.0243, 0.2209, 0.25], ["In", "6h", 0.4584, 0.3745, 0.25]], "relaxed_in": "r²SCAN", "starting_structure": "a calculated one from the Open Quantum Materials Database"}, "ground_state": {"method": "r²SCAN", "program": "our DFT code", "energy_above_hull_meV_per_atom": 87, "magnetic_order": "antiferromagnetic"}, "notes_on_the_results": {"notes": ["Within 1.5 eV of the Fermi level the density of states, per eV and atom and averaged over about 0.1 eV, is highest (1.43) at −0.50 eV. It stays above half of that from −1.13 to −0.12 eV. Within 1.5 eV of the Fermi level it is lowest (0.36) at +0.15 eV.", "The remaining notes are on the crystal's structure and ground state.", "In its magnetic order, a distortion strains the crystal by up to 0.7% and shifts atoms by up to 0.05 Å, which is averaged out in the structure that is given."]}, "run_times": {"this_property": ["Our DFT code, r²SCAN single point with density of states (28 atoms, 120 k-points, 630-point k-mesh for the density of states, spin-polarised): 7.5 min on 16 vCPUs (Intel Xeon)."]}}